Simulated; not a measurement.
{"formula": "PtCrGeO6", "space_group": "P4_2nm", "property": "magnetic ground state among collinear orders", "method": {"name": "r²SCAN", "program": "dft", "known_error": "On insulators without a U in our tests, it told rightly whether a magnet has a net moment or is an antiferromagnet in 124 of 135, missed measured ordered moments by 0.4 μB on average, and gave an order to 9 of 22 that really have none. Its competing phases and elements may have used any of our builds. Put on one zero, their energies agreed within 0.13 meV per atom in nine of ten, but about one magnetic run in fifty ended in another state."}, "notes": ["The moments are spins alone, and a site's is that within a sphere whose radius is about 0.4 of its atom's shortest bond.", "A label such as O2 counts that element's sites, in the structure's order.", "The values with spin–orbit coupling rest on a further run, with no atom moved and the spins started along c. All the others leave it out."], "caution": "Some of these results are doubtful; see the notes after them.", "values": {"magnetic_order": "ferromagnetic", "kind_of_order_is_decided_in_this_method": true, "net_moment_μB_per_formula_unit": 2.0, "magnetisation_T": 0.26, "site_moments_μB": {"Pt": -0.04, "Cr": 1.85, "O2": -0.06}, "with_spin_orbit": {"sizes_of_spin_moments_μB": {"Cr": 1.85}, "net_spin_moment_μB_per_formula_unit": 2.01}, "without_it_on_the_same_k_points": {"sizes_of_spin_moments_μB": {"Cr": 1.85}, "net_spin_moment_μB_per_formula_unit": 2.0}, "list_of_orders": [{"order": "parallel spins", "energy_meV_per_magnetic_atom": 0}, {"order": "spins opposed in 1/4 of the Cr–Cr pairs at 4.45 Å and 1/4 at 5.48 Å", "energy_meV_per_magnetic_atom": 9.6}, {"order": "spins opposed in none of the Cr–Cr pairs at 4.45 Å and half at 5.48 Å", "energy_meV_per_magnetic_atom": 9.9}, {"order": "spins opposed in all of the Cr–Cr pairs at 4.45 Å and half at 5.48 Å", "energy_meV_per_magnetic_atom": 14.1}]}, "structure": {"cell": {"a": 4.453, "c": 8.969}, "sites": [["Pt", "2a", 0, 0, 0], ["Cr", "2a", 0, 0, 0.3334], ["Ge", "2a", 0, 0, 0.6653], ["O", "4c", 0.1867, 0.1867, 0.5019], ["O", "4c", 0.1968, 0.1968, 0.8264], ["O", "4c", 0.1996, 0.1996, 0.1728]], "relaxed_in": "r²SCAN", "starting_structure": "a calculated one from the Alexandria database"}, "ground_state": {"method": "r²SCAN", "program": "dft", "energy_above_hull_meV_per_atom": 14}, "notes_on_the_results": {"notes": ["By their coarse meshes of k-points, the list's energies can be several meV off.", "This is the lowest state found from 14 collinear starts. The list's distances and energies, per Cr, are from rougher runs with fewer k-points, on the structure relaxed from parallel spins. With the two compared states relaxed and with the full k-points, the best other state of short period (spins opposed in none of the pairs at 4.45 Å and all at 5.48 Å) lies 17.9 meV per Cr higher. An order that turns over less often, as with two layers up and two down, or unevenly, as with one spin in four, lies closer to parallel spins, at +9.2 meV per Cr with the full k-points, but isn't counted as the best other state. At least one more order whose period is longer than the shortest in its direction lies closer too, and isn't counted either. The list leaves out further states, from +18.1 up.", "Without a U, the gap in r²SCAN of a compound with moments on an open d shell can be several times too narrow."]}}